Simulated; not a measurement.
{"formula": "Cu(C4H4N2)(SCN)", "space_group": "P2_1", "property": "point defect", "of": {"defect": "N vacancy", "site": ["N", "2a", 0.1264, 0.928, 0.4229]}, "method": {"name": "DD-RSH-CAM supercell at one k-point, with the atoms held where r²SCAN+rVV10 left them after a search in PBEsol, and corrected for its size", "program": "VASP 6.6.1, with our DFT code for the band gap and the permittivities, and pydefect 0.10.1 for the correction", "known_error": "Seven anion vacancies' levels were 0.2 eV from measured ones on average."}, "notes": ["Charges from +3 to −1 were calculated, in a supercell of 84 atoms whose images lie 9.5 Å apart. There, at one mean-value k-point, away from Γ, VASP relaxed 14 defect structures with PBEsol, and then, with r²SCAN+rVV10, the best at each charge that the defect held. A relaxation stops, often at its first step in the second functional, once it is predicted to gain under 4 meV more in the first or 8 meV in the second, and that gain is counted. One that runs out of steps may have up to 50 meV left. The size correction (after Kumagai and Oba) uses a static permittivity of 4.2 to 5.2 by axis. Of three sites it is on the one that is lowest at a charge of +1, by 0.06 and 1.30 eV in PBEsol. Its other charges were started only there, and on another site its levels may differ.", "Only the nearest neighbours are listed, so longer bonds may be left out.", "The remaining notes are on the crystal's structure and ground state.", "r²SCAN+rVV10 puts Cu's and Ag's filled d levels too high, so such a compound's gap is typically 0.6 to 1.1 eV too narrow, and can close."], "caution": "Some of these results are doubtful; see the notes after them.", "structure": {"cell": {"a": 3.695, "b": 10.457, "c": 8.198, "beta": 98.17}, "sites": [["Cu", "2a", 0.2016, 0, 0.0967], ["C", "2a", 0.1078, 0.8489, 0.5483], ["C", "2a", 0.194, 0.7192, 0.5462], ["C", "2a", 0.2881, 0.2895, 0.0848], ["C", "2a", 0.3052, 0.6728, 0.404], ["C", "2a", 0.3201, 0.7581, 0.2753], ["N", "2a", 0.1264, 0.928, 0.4229], ["N", "2a", 0.2335, 0.8818, 0.2854], ["N", "2a", 0.2443, 0.1789, 0.097], ["H", "2a", 0.019, 0.893, 0.6557], ["H", "2a", 0.1707, 0.6583, 0.6508], ["H", "2a", 0.3812, 0.5738, 0.3914], ["H", "2a", 0.403, 0.7285, 0.1595], ["S", "2a", 0.3452, 0.4447, 0.0697]], "relaxed_in": "r²SCAN+rVV10", "starting_structure": "a measured one from the Crystallography Open Database"}, "values": {"host_band_gap_eV": 4.13, "stable_charges": [0, -1], "transition_levels": [{"charges": "0/-1", "above_valence_band_eV": null, "below_conduction_band_eV": null}]}, "ground_state": {"method": "r²SCAN+rVV10", "program": "our DFT code", "energy_above_hull_meV_per_atom": 309, "magnetic_order": "none"}, "notes_on_the_results": {"notes": ["VASP then ran DD-RSH-CAM on two of the defect's structures and on the perfect cell, with the atoms held. Those are the states that were stable in r²SCAN or might become so, and the hybrid hasn't tested any other charge. The valence-band top is the perfect cell's highest level, moved by r²SCAN's step from its k-point to the true top, and the gap of 4.1 eV is DD-RSH-CAM's by our DFT code. DD-RSH-CAM's share of exact exchange falls from 100% at short range to 26% at long range, which is the inverse of the crystal's electronic permittivity, and is half way between at 0.4 Å. In our tests DD-RSH-CAM gives Cu₂O its measured gap, but makes those of CuCl, CuBr and CuI 0.5 to 0.8 eV too wide.", "A carrier that is widely spread in r²SCAN isn't shown to be localised in the hybrid. In so small a cell its exchange with itself and the size correction then make its level too deep, so that isn't settled. In our tests such acceptors came out 0.15 to 0.35 eV deeper than measured.", "As the Fermi level rises through the gap, the defect's charge goes from 0 to −1. (0/−1) isn't settled, and came out 1.52 eV above the valence-band top and 2.61 eV below the conduction-band bottom. No positive state was found to be stable in the gap.", "Counting from the valence-band top, the study from r²SCAN+rVV10's energies, in HSE06's gap of 2.5 eV, has (0/−1) at 0.30 eV. That puts (0/−1) 2.20 eV below HSE06's conduction-band bottom.", "At a charge of 0, with one unpaired electron and 75% of the atoms' spin on three C, one H atom nearby moves 1.9 Å, into the empty site, and then has 1 C at 1.08 Å, while one other H atom moves 1.2 Å towards the site, and one C and one N have formed a bond of 1.38 Å. At a charge of −1, one H atom nearby moves 1.6 Å towards the site, and then has 1 C at 1.08 Å, while one other H atom moves 1.0 Å towards the site, and one C and one N have formed a bond of 1.37 Å.", "At a charge of 0, DD-RSH-CAM leaves a force of 3.1 eV/Å, net of any in the perfect cell, on an atom, so that state might gain up to some tenths of an eV by relaxing.", "The remaining notes are on the crystal's structure and ground state.", "Its volume ends 7% smaller than in the measured structure from which it began. The calculation leaves out thermal and zero-point expansion."]}, "run_times": {"this_property": ["Our DFT code, r²SCAN DFPT permittivity and Born charges with their ground state (28 atoms, 72 k-points, further k-points of its own for the field's response): 20 s on 16 vCPUs (AMD EPYC).", "Our DFT code, RPA@r²SCAN dielectric matrix at one q-point with its ground state (28 atoms, 3 k-points, 1,308 empty bands, 150 eV screening cutoff): 28 s on 16 vCPUs (AMD EPYC).", "Our DFT code, DD-RSH-CAM single point (28 atoms, 56 k-points): 2.7 min on 16 vCPUs (AMD EPYC).", "Our DFT code, DD-RSH-CAM's screened stand-in single point with band energies (28 atoms, 56 k-points, bands at 2 k-points): 5.8 min on 16 vCPUs (AMD EPYC).", "Our DFT code, r²SCAN single point (28 atoms, 36 k-points): 20 s on 4 vCPUs (AMD EPYC).", "Our DFT code, r²SCAN single point (28 atoms, 120 k-points): 16 s on 16 vCPUs (AMD EPYC).", "Our DFT code, r²SCAN single point with band energies, 2 runs (28 atoms, 36 k-points): 10 s (bands at 24 k-points) and 17 s (bands at 98 k-points) on 16 vCPUs (AMD EPYC).", "Our DFT code, r²SCAN single point with band energies (28 atoms, 36 k-points, bands at 10 k-points): 22 s on 4 vCPUs (AMD EPYC).", "Our DFT code, HSE06 single point with band energies (28 atoms, 56 k-points, bands at 3 k-points): 4.8 min on 16 vCPUs (AMD EPYC).", "Our DFT code, r²SCAN single point with band energies (28 atoms, 72 k-points, bands at 4 k-points): 9 s on 16 vCPUs (AMD EPYC).", "Our DFT code, r²SCAN DFPT Γ-point phonons, permittivity and Born charges with their ground state (28 atoms, 72 k-points, further k-points of its own for the field's response): 1.8 min on 16 vCPUs (AMD EPYC).", "pydefect, finite-size charge corrections, 15 runs: 2 to 4 s each on 4 vCPUs, summing to 38 s.", "Its runs, timed or not, include those on the perfect crystal, and the semilocal search for the defect's structures."]}}